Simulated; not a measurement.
{"formula": "Ni2AgSi4", "space_group": "R-3m", "property": "orbital make-up of the electronic states", "method": {"name": "r²SCAN, with Löwdin's projections of the states", "program": "our DFT code", "known_error": "In our tests on 61 crystals, our DFT code and VASP agreed within 0.05 eV on a centre and 1 point on a share nine times in ten, but another choice of orbitals often changes a share by 10 to 60% of itself, and typically moves a centre by 0.1 eV, or by 0.3 for an early metal's d and 0.7 for a metal's p."}, "notes": ["Our DFT code projects the states on free atoms' orbitals, made orthogonal by Löwdin's method, and our own script averages over energy, so counts and shares are approximate.", "A shell's centre is the mean energy of the middle 80% of its filled states, over all its element's atoms, and its marks are the means around their 10% and 90% points. Its count includes its share of the bonds, so a formally empty shell has one too.", "Energies are from the Fermi level, and states are counted down to −12 eV, or −17 for Si 3p. A shell may have gaps between its marks, so its centre is a mean and needn't be a level. Weight in a distant band can pull a mark far out, and the centre too.", "Densities of states are of both spins, and are converged to about 5%, except beside narrow peaks and in dips. Those at the Fermi level are averaged over about 0.1 eV, so beside a steep edge they take in its tail.", "The rest of the states lies in shells that aren't named, such as most elements' outer s, or in no orbital, as between the atoms. Most metals' empty p shells aren't projected on, so their neighbours' counts and shares take in part of that weight."], "values": {"filled_shells": {"Ni 3d": {"electrons_per_atom": 8.9, "centre_eV": -3.48, "lower_mark_eV": -5.5, "upper_mark_eV": -2.0}, "Ag 4d": {"electrons_per_atom": 9.7, "centre_eV": -5.33, "lower_mark_eV": -6.3, "upper_mark_eV": -3.7}, "Si 3p": {"electrons_per_atom": 2.9, "centre_eV": -4.59, "lower_mark_eV": -9.4, "upper_mark_eV": -1.1}}, "states_at_the_fermi_level_per_eV_per_atom": 0.22, "mean_states_per_eV_per_atom_in_ranges_from_the_fermi_level": {"−1.5 to 0 eV": 0.28, "−0.3 to 0 eV": 0.22, "0 to 0.3 eV": 0.22, "0 to 1.5 eV": 0.27}, "shares_at_the_fermi_level_percent": {"Si 3p": 54, "Ni 3d": 24, "Ag 4d": 5, "the rest": 17}, "states_at_the_fermi_level_per_eV_per_atom_of_its_element": {"Ni 3d": 0.19, "Ag 4d": 0.074, "Si 3p": 0.21}}, "structure": {"cell": {"a": 3.748, "c": 24.503}, "sites": [["Ni", "6c", 0, 0, 0.1048], ["Ag", "3a", 0, 0, 0], ["Si", "6c", 0, 0, 0.1985], ["Si", "6c", 0, 0, 0.4036]], "relaxed_in": "r²SCAN", "starting_structure": "a calculated one from the Alexandria database"}, "ground_state": {"method": "r²SCAN", "program": "our DFT code", "energy_above_hull_meV_per_atom": 57, "magnetic_order": "none"}, "notes_on_the_results": {"notes": ["Within 1.5 eV of the Fermi level the density of states, per eV and atom and averaged over about 0.1 eV, is highest (0.38) at −1.10 eV. Within 1.5 eV of the Fermi level it is lowest (0.19) at +0.45 eV."]}, "run_times": {"this_property": ["Our DFT code, r²SCAN single point with density of states (7 atoms, 11×11×11 k-mesh, 20×20×20 k-mesh for the density of states): 21 s on 16 vCPUs (AMD EPYC)."]}}